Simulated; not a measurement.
{"formula": "CuGe", "space_group": "P6_3/mmc", "property": "orbital make-up of the electronic states", "method": {"name": "r²SCAN, with Löwdin's projections of the states", "program": "our DFT code", "known_error": "In our tests on 61 crystals, our DFT code and VASP agreed within 0.05 eV on a centre and 1 point on a share nine times in ten, but another choice of orbitals often changes a share by 10 to 60% of itself, and typically moves a centre by 0.1 eV, or by 0.3 for an early metal's d and 0.7 for a metal's p."}, "notes": ["Our DFT code projects the states on free atoms' orbitals, made orthogonal by Löwdin's method, and our own script averages over energy, so counts and shares are approximate.", "A shell's centre is the mean energy of the middle 80% of its filled states, over all its element's atoms, and its marks are the means around their 10% and 90% points. Its count includes its share of the bonds, so a formally empty shell has one too.", "Energies are from the Fermi level, and states are counted down to −12 eV, or −17 for Ge 4s and Ge 4p. A shell may have gaps between its marks, so its centre is a mean and needn't be a level. Weight in a distant band can pull a mark far out, and the centre too.", "Densities of states are of both spins, and are converged to about 5%, except beside narrow peaks and in dips. Those at the Fermi level are averaged over about 0.1 eV, so beside a steep edge they take in its tail.", "The rest of the states lies in shells that aren't named, such as most elements' outer s, or in no orbital, as between the atoms. Most metals' empty p shells aren't projected on, so their neighbours' counts and shares take in part of that weight."], "structure": {"cell": {"a": 3.797, "c": 4.887}, "sites": [["Cu", "2a", 0, 0, 0], ["Ge", "2c", "1/3", "2/3", 0.25]], "relaxed_in": "r²SCAN", "starting_structure": "a calculated one from the Alexandria database"}, "values": {"filled_shells": {"Cu 3d": {"electrons_per_atom": 9.7, "centre_eV": -3.89, "lower_mark_eV": -5.1, "upper_mark_eV": -2.7}, "Ge 4s": {"electrons_per_atom": 1.7, "centre_eV": -8.44, "lower_mark_eV": -11.1, "upper_mark_eV": -2.3}, "Ge 4p": {"electrons_per_atom": 2.9, "centre_eV": -3.52, "lower_mark_eV": -7.5, "upper_mark_eV": -0.7}}, "states_at_the_fermi_level_per_eV_per_atom": 0.32, "mean_states_per_eV_per_atom_in_ranges_from_the_fermi_level": {"−1.5 to 0 eV": 0.37, "−0.3 to 0 eV": 0.32, "0 to 0.3 eV": 0.35, "0 to 1.5 eV": 0.33}, "shares_at_the_fermi_level_percent": {"Ge 4p": 61, "Cu 3d": 17, "Ge 4s": 13, "the rest": 9}, "states_at_the_fermi_level_per_eV_per_atom_of_its_element": {"Cu 3d": 0.11, "Ge 4s": 0.084, "Ge 4p": 0.39}}, "ground_state": {"method": "r²SCAN", "program": "our DFT code", "energy_above_hull_meV_per_atom": 119, "magnetic_order": "none"}, "notes_on_the_results": {"notes": ["Within 1.5 eV of the Fermi level the density of states, per eV and atom and averaged over about 0.1 eV, is highest (0.59) at −1.45 eV. Within 1.5 eV of the Fermi level it is lowest (0.29) at +1.25 eV."]}, "run_times": {"this_property": ["Our DFT code, r²SCAN single point with density of states (4 atoms, 847 k-points, 5,600-point k-mesh for the density of states): 15 s on 4 vCPUs (AMD EPYC)."]}}